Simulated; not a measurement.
{"formula": "CsNaAgH3", "space_group": "P2_1/m", "property": "effective masses", "method": {"name": "r²SCAN without spin–orbit coupling or phonons, as the bare bands' conductivity masses, averaged over each edge's carriers at 300 K", "program": "The DFT code and BoltzTraP2 26.3.1", "known_error": "In our tests against HSE06 with spin–orbit coupling, r²SCAN's mean masses were 8% off for the electrons of 12 semiconductors and 13% off for the holes of nine, which were mostly too light."}, "notes": ["A carrier's mass is the harmonic mean over directions.", "The distance to the next band is the least at one k-point, among the states within 0.1 eV of the edge.", "Coordinates of k are in the reciprocal axes of the conventional cell.", "The remaining notes are on the crystal's structure and ground state.", "The gap in r²SCAN is typically 20 to 30% too narrow, by our tests."], "caution": "Some of these results are doubtful; see the notes after them.", "values": {"electron_mass_mₑ": 0.59, "electron_masses_by_direction_mₑ": {"along b": 0.52, "at 8° from a": 0.55, "at 8° from the normal to the ab plane": 0.73}, "electron_density_of_states_mass_mₑ": 0.72, "effective_density_of_conduction_states_at_300_K_per_cm3": 1.5e+19, "conduction_bottom_at": "Γ", "distance_to_the_next_conduction_band_eV": 0.36, "hole_mass_mₑ": 2.9, "hole_masses_by_direction_mₑ": {"along b": 2.2, "at 18° from a": 2.6, "at 18° from the normal to the ab plane": 4.9}, "hole_density_of_states_mass_mₑ": 6.9, "effective_density_of_valence_states_at_300_K_per_cm3": 4.6e+20, "valence_top_at": "near k = (0, 0.22, 0)", "distance_to_the_next_valence_band_eV": 0.5}, "structure": {"cell": {"a": 7.383, "b": 3.887, "c": 9.572, "beta": 115.19}, "sites": [["Cs", "2e", 0.3022, 0.25, 0.2743], ["Na", "2e", 0.1486, 0.25, 0.646], ["Ag", "2e", 0.6594, 0.25, 0.0499], ["H", "2e", 0.4806, 0.25, 0.8611], ["H", "2e", 0.7912, 0.25, 0.5001], ["H", "2e", 0.8811, 0.25, 0.209]], "relaxed_in": "r²SCAN", "starting_structure": "a calculated one from the Alexandria database"}, "ground_state": {"method": "r²SCAN", "program": "dft", "energy_above_hull_meV_per_atom": 67, "magnetic_order": "none"}, "notes_on_the_results": {"notes": ["HSE06 puts the valence top at zone-boundary point k = (0.5, 0, −0.5), so the holes' masses may differ from these."]}, "run_times": {"this_property": ["r²SCAN single point with band energies, 2 runs (12 atoms, 36 k-points): 9 s (bands at 1 k-point) and 18 s (bands at 65 k-points) on 4 vCPUs (Intel Xeon).", "r²SCAN single point with band energies, 4 runs (12 atoms, 36 k-points): from 11 s (bands at 301 k-points) to 18 s (bands at 320 k-points) on 16 vCPUs (Intel Xeon), summing to 53 s.", "BoltzTraP2, band interpolation and Boltzmann transport (12 atoms, 3 bands, 586 irreducible k-points): 6 s on 4 vCPUs (AMD EPYC).", "Together these used 16 vCPU-minutes."]}}